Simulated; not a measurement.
{"material": "P4/mmm TiAlN₂(001) [rock salt (100)] on P6₃/mmc PtSb(10-10)", "family": "joints between two conductors", "design": {"substrate": "PtSb", "film": "TiAlN2", "fit": 1}, "method": "One abrupt interface between two stoichiometric slabs in vacuum, at 0 K, with the film strained to the substrate. Indices are on the axes of each space group's standard setting. Each crystal was relaxed beforehand in r²SCAN+rVV10 in VASP. The learned potential PET-MAD ranked its faces and endings, and with D3 chose the arrangement, and but for magnetic metals and some other magnets set the film's thinning and inner displacements and each slab's far face, which DFT holds as they are. r²SCAN+rVV10 in our DFT code (PAW, 480 eV, dipole correction) relaxed up to 6 Å on each side of the interface, and the same atoms of each slab alone, for up to three pairs of endings. The values are those of the pair with the highest work of separation less the cost of its two cuts, which is the potential's less what the bare slabs gain in DFT.", "check_against_measurements": {"summary": "The works were compared with published values for 30 pairs. The 6 pairs of solid elements, whose values rest on estimated surface energies, were 0.27 J/m² off (root mean square), but the 24 of a metal on a carbide, nitride or boride, mostly measured as liquid drops and then raised by 28% (the median by which the solid metals' calculated surface energies exceed their liquids' measured surface tensions), were 1.3 J/m² too high on average, and their differences hardly beat predicting none (1.15 against 1.26 J/m²). The work functions of 41 faces, nearly all of elements, were 0.31 eV off, and 0.11 eV too low on average. Works between other compounds, and the distance, are unchecked. About a fifth of the library was added after this comparison: most of its magnets, ordered alloys and semimetals, every crystal of over 24 atoms, and those with Pr, Nd or a noble gas.", "properties": {"work of separation": {"bar": "missed, with an error in a change of 1.18 J/m², against a bar of 0.45 and 1.44 for predicting no change", "least_change_taken_as_resolved": "1.45 J/m²"}, "contact potential": {"bar": "missed, with an error in a change of 0.41 eV, against a bar of 0.30 and 0.82 for predicting no change", "least_change_taken_as_resolved": "0.45 eV"}}}, "warnings": ["Under this face, TiAlN₂'s ordered cell has planes with unlike shares of Al and Ti, where a random alloy's are alike. So its bare levels and the values belong to this ordering and ending, and needn't be the alloy's.", "TiAlN₂ is a small ordered cell, which stands for a crystal whose mixed atoms are usually disordered.", "Nothing tests how far the two crystals would react in time, or whether this interface could be grown. Other faces, endings or oxygen contents can give very different values."], "substrate": {"formula": "PtSb", "space_group": "P6_3/mmc", "lattice_lengths_A": [4.16, 4.16, 5.52], "face": "(10-10)", "cells_in_the_ending": 1, "outer_planes_before_relaxing": "Sb, Pt₂ at 1.2 Å, Sb at 2.4 Å", "on_the_relaxed_bare_face": "each element's outermost atom lies at a depth of 0.0 Å for Sb and 1.2 Å for Pt", "bare_work_function_eV": 4.63}, "film": {"formula": "TiAlN2", "space_group": "P4/mmm", "lattice_lengths_A": [2.923, 2.923, 4.207], "face": "(001)", "cells_in_the_ending": 1, "outer_planes_before_relaxing": "TiN, AlN at 2.1 Å", "on_the_relaxed_bare_face": "each element's outermost atom lies at a depth of 0.0 Å for N, 0.0 Å for Ti and 2.1 Å for Al", "note": "The lattice lengths are the unstrained crystal's, and the bare levels the strained film's.", "bare_work_function_eV": 1.65}, "fit": "8 cells of TiAlN₂(001) on 3 of PtSb(10-10), with [110] along [1-210], in 68.9 Å² and 144 atoms; the film is strained by +0.6% and +0.1% in the plane and +0.0% along its normal", "values": {"work_of_separation_J_per_m2": 1.37, "shortest_distance_across_A": 2.72, "contact_potential_eV": -2.98}, "standard_errors": {}, "definitions": {"work_of_separation_J_per_m2": "The energy to part the interface into two relaxed slabs, with the film still strained.", "shortest_distance_across_A": "The shortest distance between an atom of the substrate and one of the film.", "contact_potential_eV": "The film's work function less the substrate's, on the bare faces that join."}, "search": ["the learned potential PET-MAD, with D3's dispersion, relaxed 32 placings of 2 pairs of endings, and has a work of separation of 1.36 J/m² for this one", "PtSb ends, before relaxing and in one cell of its face, in Sb, Pt₂ at 1.2 Å, Sb at 2.4 Å", "TiAlN₂ ends, before relaxing and in one cell of its face, in TiN, AlN at 2.1 Å", "TiAlN₂'s indices are on its ordered cell's axes, and its (001) is the (100) face of its parent rock salt"], "other_endings": ["in the same DFT with TiAlN₂ ending in AlN, TiN at 2.1 Å, which ranks 0.28 J/m² behind: contact potential −2.03 eV and work of separation 1.10 J/m², with a bare work function of 2.60 eV for TiAlN₂ and Al–Pt nearest across (its joined cell's furthest atom, of Al, moved 1.17 Å)"], "bonding": "shortest distance across 2.72 Å (Ti–Sb, the film's atom first); contacts within 1.17 times their covalent radii and 0.7 Å of both atoms' shortest: Ti–Sb 10.2 per nm² at 2.72–3.44 Å, Ti–Pt 2.9 per nm² at 2.88–3.39 Å", "structure": {"cell_A": [[4.16, 0.0, 0.0], [0.0, 16.561, 0.0], [0.0, 0.0, 40.32]], "symbols": "Sb Pt Pt Sb Sb Pt Pt Sb Sb Pt Pt Sb Sb Pt Pt Sb Sb Pt Pt Sb Sb Pt Pt Sb Sb Pt Pt Sb Sb Pt Pt Sb Sb Pt Pt Sb Sb Pt Pt Sb Sb Pt Pt Sb Sb Pt Pt Sb Al N Ti N Al N Ti N Al N Ti N Al N Ti N Al N Ti N Al N Ti N Al N Ti N Al N Ti N Al N Ti N Al N Ti N Al N Ti N Al N Ti N Al N Ti N Al N Ti N Al N Ti N Al N Ti N Al N Ti N Al N Ti N Al N Ti N Al N Ti N Al N Ti N Al N Ti N Al N Ti N Al N Ti N", "substrate_atoms": 48, "positions_from_the_learned_potential_A": [[0.0, 1.38, 7.18], [2.07, 0.01, 8.4], [2.08, 2.75, 8.4], [4.16, 4.14, 9.44], [2.08, 1.38, 10.72], [4.16, 16.56, 11.89], [4.16, 2.76, 11.89], [2.08, 4.14, 13.07], [0.0, 1.38, 14.27], [2.08, 0.01, 15.43], [2.08, 2.8, 15.41], [4.16, 4.22, 16.62], [2.08, 1.34, 17.81], [4.16, 0.01, 18.94], [4.15, 2.75, 18.76], [2.07, 3.83, 20.11], [0.0, 6.9, 7.18], [2.07, 5.53, 8.4], [2.08, 8.27, 8.4], [4.16, 9.66, 9.44], [2.08, 6.9, 10.72], [4.16, 5.52, 11.89], [4.16, 8.28, 11.89], [2.08, 9.66, 13.07], [0.0, 6.9, 14.27], [2.08, 5.57, 15.62], [2.08, 8.26, 15.49], [0.0, 9.52, 16.63], [2.07, 6.85, 18.37], [4.15, 5.49, 19.66], [4.15, 8.3, 19.54], [2.07, 9.95, 20.08], [0.0, 12.42, 7.18], [2.07, 11.05, 8.4], [2.08, 13.79, 8.4], [4.16, 15.18, 9.44], [2.08, 12.42, 10.72], [4.16, 11.04, 11.89], [4.16, 13.81, 11.89], [2.08, 15.18, 13.07], [0.0, 12.42, 14.27], [2.08, 11.02, 15.43], [2.08, 13.79, 15.43], [4.16, 15.19, 16.58], [2.07, 12.45, 17.8], [4.15, 11.05, 18.75], [4.16, 13.78, 18.92], [2.08, 15.17, 19.98], [2.06, 4.79, 33.05], [4.14, 4.79, 33.14], [4.14, 4.79, 30.98], [2.06, 4.79, 30.98], [2.06, 4.79, 28.9], [4.14, 4.79, 28.9], [4.14, 4.79, 26.82], [2.06, 4.79, 26.85], [2.06, 4.79, 24.76], [4.14, 4.79, 24.76], [4.14, 4.79, 22.56], [2.06, 4.82, 22.82], [2.06, 8.93, 33.05], [4.14, 8.93, 33.14], [4.14, 8.93, 30.98], [2.06, 8.93, 30.98], [2.06, 8.93, 28.9], [4.14, 8.93, 28.9], [4.14, 8.93, 26.82], [2.06, 8.93, 26.85], [2.06, 8.93, 24.75], [4.14, 8.93, 24.76], [4.14, 8.92, 22.57], [2.06, 8.89, 22.81], [4.14, 6.86, 33.05], [2.06, 6.86, 33.14], [2.06, 6.86, 30.98], [4.14, 6.86, 30.98], [4.14, 6.86, 28.9], [2.06, 6.86, 28.9], [2.06, 6.86, 26.83], [4.14, 6.86, 26.85], [4.14, 6.86, 24.74], [2.06, 6.86, 24.78], [2.06, 6.85, 22.71], [4.14, 6.86, 22.78], [2.06, 13.07, 33.05], [4.14, 13.07, 33.14], [4.14, 13.07, 30.98], [2.06, 13.07, 30.98], [2.06, 13.07, 28.9], [4.14, 13.07, 28.9], [4.14, 13.06, 26.82], [2.06, 13.07, 26.84], [2.06, 13.06, 24.74], [4.14, 13.06, 24.75], [4.14, 13.07, 22.68], [2.06, 13.05, 22.75], [4.14, 11.0, 33.05], [2.06, 11.0, 33.14], [2.06, 11.0, 30.98], [4.14, 11.0, 30.98], [4.14, 11.0, 28.9], [2.06, 11.0, 28.9], [2.06, 11.0, 26.83], [4.14, 11.0, 26.84], [4.14, 10.97, 24.73], [2.06, 10.99, 24.78], [2.06, 11.0, 22.68], [4.14, 11.0, 22.75], [2.06, 0.65, 33.05], [4.14, 0.65, 33.14], [4.14, 0.65, 30.98], [2.06, 0.65, 30.98], [2.06, 0.65, 28.9], [4.14, 0.65, 28.9], [4.14, 0.65, 26.82], [2.06, 0.65, 26.84], [2.06, 0.66, 24.74], [4.14, 0.66, 24.75], [4.14, 0.64, 22.67], [2.06, 0.66, 22.75], [4.14, 15.14, 33.05], [2.06, 15.14, 33.14], [2.06, 15.14, 30.98], [4.14, 15.14, 30.98], [4.14, 15.14, 28.9], [2.06, 15.14, 28.9], [2.06, 15.14, 26.83], [4.14, 15.14, 26.84], [4.14, 15.14, 24.76], [2.06, 15.14, 24.79], [2.06, 15.13, 22.72], [4.14, 15.14, 22.79], [4.14, 2.72, 33.05], [2.06, 2.72, 33.14], [2.06, 2.72, 30.98], [4.14, 2.72, 30.98], [4.14, 2.72, 28.9], [2.06, 2.72, 28.9], [2.06, 2.72, 26.83], [4.14, 2.72, 26.85], [4.14, 2.74, 24.73], [2.06, 2.72, 24.78], [2.06, 2.71, 22.69], [4.14, 2.72, 22.75]], "relaxed_positions_A": [[0.0, 1.38, 7.18], [2.07, 0.01, 8.4], [2.08, 2.75, 8.4], [4.16, 4.14, 9.44], [2.08, 1.38, 10.72], [4.16, 16.56, 11.89], [4.16, 2.76, 11.89], [2.08, 4.14, 13.07], [0.0, 1.38, 14.27], [2.08, 0.03, 15.45], [2.08, 2.82, 15.43], [4.16, 4.19, 16.63], [2.08, 1.35, 17.84], [4.16, 0.0, 19.0], [4.16, 2.74, 18.8], [2.08, 3.86, 20.13], [0.0, 6.9, 7.18], [2.07, 5.53, 8.4], [2.08, 8.27, 8.4], [4.16, 9.66, 9.44], [2.08, 6.9, 10.72], [4.16, 5.52, 11.89], [4.16, 8.28, 11.89], [2.08, 9.66, 13.07], [0.0, 6.9, 14.27], [2.08, 5.61, 15.73], [2.08, 8.26, 15.4], [0.0, 9.48, 16.64], [2.08, 6.77, 18.29], [4.16, 5.51, 19.68], [4.16, 8.27, 19.29], [2.08, 9.86, 20.07], [0.0, 12.42, 7.18], [2.07, 11.05, 8.4], [2.08, 13.79, 8.4], [4.16, 15.18, 9.44], [2.08, 12.42, 10.72], [4.16, 11.04, 11.89], [4.16, 13.81, 11.89], [2.08, 15.18, 13.07], [0.0, 12.42, 14.27], [2.08, 11.01, 15.5], [2.08, 13.79, 15.44], [4.16, 15.18, 16.59], [2.08, 12.43, 17.83], [4.16, 11.04, 18.8], [4.16, 13.77, 18.97], [2.08, 15.17, 19.97], [2.06, 4.79, 33.1], [4.14, 4.78, 33.19], [4.14, 4.78, 31.03], [2.06, 4.78, 31.03], [2.06, 4.78, 28.95], [4.14, 4.78, 28.95], [4.14, 4.78, 26.86], [2.06, 4.78, 26.89], [2.06, 4.79, 24.76], [4.14, 4.79, 24.79], [4.14, 4.79, 22.48], [2.06, 4.82, 22.84], [2.06, 8.93, 33.1], [4.14, 8.92, 33.19], [4.14, 8.92, 31.03], [2.06, 8.92, 31.03], [2.06, 8.92, 28.95], [4.14, 8.92, 28.95], [4.14, 8.92, 26.86], [2.06, 8.92, 26.88], [2.06, 8.92, 24.77], [4.14, 8.92, 24.78], [4.14, 8.91, 22.62], [2.06, 8.88, 22.82], [4.14, 6.86, 33.1], [2.06, 6.85, 33.19], [2.06, 6.85, 31.03], [4.14, 6.85, 31.03], [4.14, 6.85, 28.95], [2.06, 6.85, 28.95], [2.06, 6.85, 26.86], [4.14, 6.85, 26.88], [4.14, 6.83, 24.76], [2.06, 6.85, 24.79], [2.06, 6.85, 22.7], [4.14, 6.85, 22.79], [2.06, 13.07, 33.1], [4.14, 13.06, 33.19], [4.14, 13.06, 31.03], [2.06, 13.06, 31.03], [2.06, 13.06, 28.95], [4.14, 13.06, 28.95], [4.14, 13.06, 26.85], [2.06, 13.06, 26.88], [2.06, 13.04, 24.75], [4.14, 13.05, 24.76], [4.14, 13.07, 22.66], [2.06, 13.05, 22.74], [4.14, 11.0, 33.1], [2.06, 10.99, 33.19], [2.06, 10.99, 31.03], [4.14, 10.99, 31.03], [4.14, 10.99, 28.95], [2.06, 10.99, 28.95], [2.06, 10.99, 26.86], [4.14, 10.99, 26.88], [4.14, 10.97, 24.74], [2.06, 10.99, 24.78], [2.06, 10.99, 22.64], [4.14, 10.99, 22.75], [2.06, 0.64, 33.1], [4.14, 0.64, 33.19], [4.14, 0.64, 31.03], [2.06, 0.64, 31.03], [2.06, 0.64, 28.95], [4.14, 0.64, 28.95], [4.14, 0.65, 26.85], [2.06, 0.64, 26.88], [2.06, 0.66, 24.75], [4.14, 0.65, 24.76], [4.14, 0.63, 22.66], [2.06, 0.66, 22.75], [4.14, 15.14, 33.1], [2.06, 15.13, 33.19], [2.06, 15.13, 31.03], [4.14, 15.13, 31.03], [4.14, 15.13, 28.95], [2.06, 15.13, 28.95], [2.06, 15.13, 26.85], [4.14, 15.13, 26.88], [4.14, 15.13, 24.76], [2.06, 15.13, 24.8], [2.06, 15.13, 22.69], [4.14, 15.13, 22.78], [4.14, 2.72, 33.1], [2.06, 2.71, 33.19], [2.06, 2.71, 31.03], [4.14, 2.71, 31.03], [4.14, 2.71, 28.95], [2.06, 2.71, 28.95], [2.06, 2.71, 26.86], [4.14, 2.71, 26.88], [4.14, 2.75, 24.74], [2.06, 2.72, 24.79], [2.06, 2.71, 22.66], [4.14, 2.72, 22.75]], "largest_force_eV_per_A": 0.078}, "run_times": ["structure search with the learned potential PET-MAD and D3 (144 atoms): 320 s on 16 vCPUs (AMD EPYC).", "r²SCAN+rVV10 relaxation of a slab in our DFT code, 5 runs (48 to 144 atoms): 83 to 425 s each on 16 vCPUs (AMD EPYC, Intel Xeon).", "r²SCAN+rVV10 single point of a slab in our DFT code, 5 runs (48 to 144 atoms): 62 to 405 s each on 16 vCPUs (AMD EPYC, Intel Xeon)."]}